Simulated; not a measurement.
{"formula": "Cs2GaTiCl6", "space_group": "Immm", "property": "band gap", "method": {"name": "HSE06, without phonons or spin–orbit coupling", "program": "dft", "known_error": "In our tests on 44 magnetic insulators of 3d metals, HSE06 missed the measured gap, mostly an edge of absorption, by 0.7 eV on average, and was usually too wide."}, "notes": ["Whether the gap is direct is judged in the zone of the magnetic cell, which is twice as large as the crystal's primitive cell and folds its bands.", "Excitations within a partly filled d shell can absorb light far below this gap.", "The remaining notes are on the crystal's structure and ground state.", "r²SCAN+U+rVV10 can choose the wrong magnetic order, or give one to a crystal that really has none.", "A U can give moments to a compound with one d electron that really has none, as it does the metal SrVO₃, and VO₂, whose ions really pair.", "With a U, an order of the d orbitals can distort a crystal far more than it really does."], "structure": {"cell": {"a": 7.419, "b": 7.472, "c": 10.568}, "sites": [["Cs", "4i", 0, 0, 0.2509], ["Ga", "2b", 0, 0.5, 0.5], ["Ti", "2d", 0.5, 0, 0.5], ["Cl", "4j", 0.5, 0, 0.2677], ["Cl", "8n", 0.2296, 0.2682, 0]], "relaxed_in": "r²SCAN+U+rVV10 (U = 1.4 eV on Ti)", "starting_structure": "a calculated one from the Alexandria database"}, "values": {"band_gap_eV": 2.78, "gap_type": "direct", "least_direct_gap_eV": 2.78, "sizes_of_the_largest_moments_within_atomic_spheres_μB": {"Ti": 0.83}}, "ground_state": {"method": "r²SCAN+U+rVV10", "program": "dft", "energy_above_hull_meV_per_atom": 57, "band_gap_eV": 1.81, "magnetic_order": "antiferromagnetic"}, "notes_on_the_results": {"notes": ["The remaining notes are on the crystal's structure and ground state.", "The crystal's structure is within 0.1 Å of space group Fm-3m.", "The crystal's relaxation began in space group Fm-3m with 10 atoms in the primitive cell, and didn't keep that symmetry.", "The spins lie 7.4 Å or more apart and hardly couple, so they would be paramagnetic at all but the lowest temperatures."]}, "run_times": {"this_property": ["HSE06 single point with band energies (20 atoms, 15 k-points, bands at 7 k-points, spin-polarised): 2.2 min on 16 vCPUs (Intel Xeon)."]}}